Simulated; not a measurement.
{"property": "formation energy and charge levels of a defect in a 2D semiconductor or insulator", "host": "monolayer WS₂ (2H) under 2% biaxial compression", "formula": "WS2", "defect": "the atoms of NH on a site of S", "symbol": "NH_S", "series": ["Groups on a site of S, in monolayer WS₂ under 2% biaxial compression, with what is put in changing", "NH_S in monolayer WS₂, with the biaxial strain changing"], "method": "Plane-wave PAW DFT in our DFT code, on a free-standing monolayer that repeats only in its plane, with no symmetry and no vibrations. r²SCAN+rVV10 made 64 rough relaxations in a cell of 48 sites at one k-point, from different sites, remade bonds, random moves and net spins, and from the lowest neutral shapes among 120 relaxations in a learned potential. The search had no starts from the learned potential PET-MAD. In 3,051 other cases its starts gave a neutral form over 0.1 eV (4% of a typical gap) below the other first starts' in 1.0%, and such a form of another defect in 2.4%. That test covered only neutral states. r²SCAN+rVV10 relaxed the lowest few at each charge in the main cell of 108 sites at Γ, and HSE06, which has no dispersion here, relaxed the lowest few of those, and each charge's shape at the next. r²SCAN+rVV10 also tried HSE06's lowest. rev-vdW-DF2 relaxed only r²SCAN+rVV10's lowest, or failing that HSE06's. Each of these three functionals has its own lattice, which is strained and held. Forces were brought under 0.025 eV/Å. The charges from −2 to +2 were tried. The screened hybrid is a single point on HSE06's structure. It is r²SCAN with a share of exact exchange that follows the sheet's calculated screening, from 7% at short range to 100% at long range. Spin–orbit coupling is only in the values that name it, which are single points with any moment along the normal. Each listed charge's lowest state in the main cell was tested by our DFT code's search for lower electronic states. A charged cell is corrected to a lone defect by our own form of the dielectric-slab correction (after Komsa and others, Phys. Rev. X 4, 031044), with r²SCAN+rVV10's static polarisabilities and the far atoms' potentials.", "lab_check_and_known_error": "This kind missed its lab check for levels, sites and ionisation energies, and passed it for the type of doping. The levels were measured by tunnelling in Mo and W dichalcogenides on substrates, while these sheets are free, and are themselves uncertain by 0.1 to 0.35 eV. With spin–orbit shifts added, HSE06's one-electron levels missed 21 measured depths by 0.30 eV on average (14% of the gap, against a mark of 10%), mostly by being shallower, and ordered 87% of clearly different pairs rightly. Its charge transition levels missed 12 by 0.29 eV (15%), the screened hybrid's by 0.27 (14%), and both ordered only 55% rightly. HSE06 had the measured type of doping in 24 of 26 cases, and the site, shape or spin in 10 of 14, some of them measured on thicker crystals, and two hosts' ionisation energies missed by 3% on average. Before doubtful measurements were set aside those were 25 of 29, 10 of 15 and, for three hosts, 6%. No formation energy was checked against a measurement. In r²SCAN+rVV10, and mostly in Mo and W dichalcogenides, a cell about twice as large moved formation energies and levels by 0.02 eV on average (under 1% of the mean energy or gap), though a shallow carrier's can move by 0.2. In that functional VASP repeated 49 formation energies to 0.02 eV on average (0.7% of their mean size), and 99 levels to under 0.01 eV (0.3% of the gap). In 59 cases from across this kind, a search with three times the starts found an HSE06 state that was over 0.1 eV lower (4% of a typical gap) at 10 of 195 charges, by up to 0.85 eV, though at none in a Mo or W dichalcogenide.", "definitions": "A defect counts as named while its guests stay near their sites and no other atom leaves its own by most of a bond. Other defects of the same atoms, such as swaps, weren't searched in full. Charge transition levels are thermodynamic, between the lowest shapes and spins found at each charge, and include the weakly screened energy of charging a sheet in vacuum. Of the band gaps, only the screened hybrid's and G₀W₀'s have that energy too, so a level just beyond another method's edge (a negative depth) can be inside a free sheet's gap. The screened hybrid's depths can be a few tenths of an eV too large, as its gap is mostly wider than G₀W₀'s and lacks spin–orbit coupling. A substrate or a dielectric would narrow the gap, and make donors and acceptors shallower. A carrier spreads over the cell if its mean weight on the outer half of the atoms is over 60% of that on all. A charge that is only such a carrier isn't counted, and a method that doesn't hold a charge has no value for its levels. A defect that is positive at mid-gap acts as a donor, and one that is negative as an acceptor, while a neutral one may still be a deep trap. There two charges are given where a level lies within 0.1 eV, and a neutral defect's spread carrier counts as given up. The screening length is 2π times the in-plane polarisability. One-electron levels are Kohn–Sham eigenvalues above that method's valence band, aligned by the far atoms with no charge correction. They're among the ten bands on either side of the last filled one, less those that spread over the cell. Without spin or spin–orbit coupling each holds two electrons. HSE06's solid reservoirs have r²SCAN+rVV10's cells, which are scaled to its own minimum unless they hold layers, chains or molecules. In a limit that is rich in one of the host's elements, the monolayer sets the other's, and no further compound is considered. A method in which the monolayer is unstable against its elements has no such limits. Heights count from the bent sheet, and nearest atoms are in Å from the defect's middle, with z along the normal. Moments are Hirshfeld's. A small v is a vacancy.", "notes": ["At the charge +2, r²SCAN+rVV10 didn't hold a further hole at the defect.", "At the charge +1, r²SCAN+rVV10 didn't hold a further hole at the defect.", "At the charge -1, HSE06 didn't hold a further electron at the defect.", "At the charge -2, r²SCAN+rVV10 didn't hold a further electron at the defect."], "host_values": {"lattice_constants_Å": {"HSE06": [3.096], "r²SCAN+rVV10": [3.107], "rev-vdW-DF2": [3.11]}, "bonds_in_HSE06_Å": {"W–S": [2.39]}, "band_gap_eV": {"HSE06": 2.55, "screened hybrid": 3.12, "r²SCAN+rVV10": 2.11, "rev-vdW-DF2": 1.87, "r²SCAN+rVV10 with spin–orbit coupling": 1.76}, "valence_band_from_the_vacuum_eV": {"HSE06": -6.03, "screened hybrid": -6.36, "r²SCAN+rVV10": -5.87, "rev-vdW-DF2": -5.84, "r²SCAN+rVV10 with spin–orbit coupling": -5.65}, "static_screening_length_in_r²SCAN+rVV10_Å": 36.9, "formation_energy_eV_per_formula_unit": {"HSE06": -2.7, "r²SCAN+rVV10": -2.5, "rev-vdW-DF2": -2.45}}, "formation_energy_when_neutral_eV": {"from N₂ gas, H₂ gas and α-S": {"HSE06": -0.07, "r²SCAN+rVV10": -0.28, "rev-vdW-DF2": -0.19}, "on the two limits": "They are lower bounds, since a guest's own compounds with the host's elements may form first, which can raise them by several eV.", "W-rich, with N from N₂ gas and H from H₂ gas": {"HSE06": -1.41, "r²SCAN+rVV10": -1.54, "rev-vdW-DF2": -1.42}, "S-rich, with N from N₂ gas and H from H₂ gas": {"HSE06": -0.07, "r²SCAN+rVV10": -0.28, "rev-vdW-DF2": -0.19}}, "charge_with_the_Fermi_level_at_mid_gap": {"HSE06": "0", "screened hybrid": "0", "r²SCAN+rVV10": "0", "rev-vdW-DF2": "0"}, "charges_stable_within_the_gap": {"HSE06": [0], "screened hybrid": [0]}, "charge_transition_levels": [], "agreement_of_the_methods": "HSE06, r²SCAN+rVV10 and rev-vdW-DF2 agree on the sign of the formation energy from the elements, and span 0.21 eV, or 75% of the largest. HSE06, screened hybrid, r²SCAN+rVV10 and rev-vdW-DF2 agree on its charge at mid-gap.", "states": [{"charge": 0, "method": "HSE06", "net_spin_μB": 0, "structure": "One N lies 0.51 Å inwards from a site of S, with 1 H at 1.01 Å and 3 W at 2.07 Å. One H lies 0.50 Å outwards from a site of S, with 1 N at 1.01 Å.", "Bader_charges_e": ["N -1.35", "H +0.42"], "one_electron_levels_in_the_gap_eV": {"HSE06": [], "r²SCAN+rVV10 with spin–orbit coupling": []}, "nearest_atoms": ["N 0.00 0.00 1.01", "H 0.00 0.00 2.02", "W 0.00 -1.75 -0.10", "W -1.51 0.87 -0.10", "W 1.52 0.87 -0.10", "S 0.00 0.00 -1.73", "S -3.03 0.00 1.52", "S -1.51 -2.63 1.52", "S -1.52 2.63 1.52", "S 1.52 -2.63 1.52", "S 3.04 0.00 1.52", "S 1.52 2.63 1.52"]}], "lowest_neutral_shapes_of_the_search": [{"method": "r²SCAN+rVV10, roughly, in the small cell", "above_the_lowest_eV": 0.0, "net_spin_μB": 0, "structure": "One N lies 0.50 Å inwards from a site of S, with 1 H at 1.01 Å and 3 W at 2.08 Å. One H lies 0.52 Å outwards from a site of S, with 1 N at 1.01 Å."}, {"method": "r²SCAN+rVV10, roughly, in the small cell", "above_the_lowest_eV": 2.42, "net_spin_μB": 0, "structure": "One N lies 0.54 Å inwards from a site of S, with 3 W at 2.03 Å. One H lies 0.18 Å from the sheet's middle plane, in a hollow, with 3 W at 1.81 Å."}], "run_times": ["r²SCAN+rVV10 single point in our DFT code (48 atoms): 15 s on 4 vCPUs (AMD EPYC).", "r²SCAN+rVV10 rough relaxations of the search, up to eight in turn, in our DFT code, 13 runs (49 atoms): 76 to 921 s each on 4 vCPUs (AMD EPYC 9755).", "relaxations with a learned potential, and not DFT (49 atoms): 5 s on one shared H100.", "r²SCAN+rVV10 single point in our DFT code, 3 runs (108 to 109 atoms): 55 to 70 s each on 16 vCPUs (AMD EPYC 9755, Intel Xeon).", "r²SCAN+rVV10 relaxation in our DFT code, 6 runs (109 atoms): 79 to 245 s each on 16 vCPUs (AMD EPYC 9755, Intel Xeon 6975P-C, Intel Xeon Platinum 8259CL).", "HSE06 single point in our DFT code (108 atoms): 150 s on 16 vCPUs (AMD EPYC).", "HSE06 relaxation in our DFT code, 2 runs (109 atoms): 17 to 20 s each on one H100.", "HSE06 search for a lower electronic state in our DFT code (109 atoms): 44 s on one H100.", "r²SCAN+rVV10 search for a lower electronic state in our DFT code (109 atoms): 304 s on 16 vCPUs (Intel Xeon 6975P-C).", "screened hybrid single point in our DFT code (108 atoms): 30 s on one H100.", "screened hybrid single point with a search for a lower electronic state in our DFT code (109 atoms): 50 s on one H100.", "rev-vdW-DF2 single point in our DFT code (108 atoms): 76 s on 16 vCPUs (Intel Xeon).", "rev-vdW-DF2 relaxation with a search for a lower electronic state in our DFT code (109 atoms): 99 s on 16 vCPUs (AMD EPYC 9755).", "r²SCAN+rVV10 spin–orbit single point in our DFT code (108 atoms): 12 s on one H100.", "r²SCAN+rVV10 spin–orbit single point with a search for a lower electronic state in our DFT code (109 atoms): 27 s on one H100."]}